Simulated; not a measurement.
{"formula": "EuOsRhB2", "space_group": "F222", "property": "Bader charges", "method": {"name": "r²SCAN, with Bader's analysis of the density", "program": "our DFT code", "known_error": "In our tests on over 100 crystals, our DFT code's and VASP's mean charges of an element differed by 0.01 e in the median, and by about 0.3 e at most, in perchlorates, where our DFT code's match a calculation with all the electrons."}, "notes": ["A Bader charge is not an oxidation state: in a salt it's usually smaller, and in an alloy it also counts how the atoms share the space.", "Our own script averages the atoms' charges, and gives any maximum of the density on a bond between two like atoms of a non-metal or metalloid to those atoms.", "Electrons between the atoms, as in an electride, count as an atom's unless the density has a maximum there.", "The values leave out spin–orbit coupling.", "The remaining notes are on the crystal's structure and ground state.", "r²SCAN puts Eu's filled 4f levels too high, which narrows the gap of a compound of divalent Eu or closes it, and its volume can be 5% too small. It also binds trivalent Eu too weakly, by about 0.6 eV for each Eu atom beyond its usual error, in our test against measurement.", "r²SCAN can choose the wrong magnetic order in a metal."], "structure": {"cell": {"a": 6.317, "b": 9.244, "c": 10.258}, "sites": [["Eu", "4a", 0, 0, 0], ["Eu", "4c", 0.25, 0.25, 0.25], ["Os", "8g", 0, 0, 0.3651], ["Rh", "8h", 0.25, 0.25, 0.6168], ["B", "8f", 0, 0.3285, 0], ["B", "8i", 0.25, 0.5625, 0.25]], "relaxed_in": "r²SCAN", "starting_structure": "a guess, made by putting other elements into another crystal's structure, and relaxing or resizing it with learned potentials"}, "values": {"mean_charges_e": {"Eu": 1.46, "Os": -0.63, "Rh": -0.51, "B": -0.16}, "mean_basin_volumes_Å3": {"Eu": 18.2, "Os": 19.5, "Rh": 18.1, "B": 9.6}}, "ground_state": {"method": "r²SCAN", "program": "our DFT code", "energy_above_hull_meV_per_atom": 0, "magnetic_order": "ferromagnetic"}, "notes_on_the_results": {"notes": ["The remaining notes are on the crystal's structure and ground state.", "Spin–orbit coupling takes the ground state's density of states at the Fermi level from 0.74 to 0.89 per eV per atom."]}, "run_times": {"this_property": ["Our DFT code, r²SCAN single point with Bader charges (10 atoms, 576 k-points, spin-polarised): 76 s on 16 vCPUs (Intel Xeon)."]}}